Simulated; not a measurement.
{"formula": "Cs3Ag2Br6", "space_group": "I4/mmm", "property": "orbital make-up of the electronic states", "method": {"name": "r²SCAN+rVV10, with Löwdin's projections of the states", "program": "our DFT code", "known_error": "In our tests on 61 crystals, our DFT code and VASP agreed within 0.05 eV on a centre and 1 point on a share nine times in ten, but another choice of orbitals often changes a share by 10 to 60% of itself, and typically moves a centre by 0.1 eV, or by 0.3 for an early metal's d and 0.7 for a metal's p."}, "notes": ["Our DFT code projects the states on free atoms' orbitals, made orthogonal by Löwdin's method, and our own script averages over energy, so counts and shares are approximate.", "A shell's centre is the mean energy of the middle 80% of its filled states, over all its element's atoms, and its marks are the means around their 10% and 90% points. Its count includes its share of the bonds, so a formally empty shell has one too.", "Energies are from the Fermi level, and states are counted down to −12 eV, or −17 for Cs 5p and Br 4p. A shell may have gaps between its marks, so its centre is a mean and needn't be a level. Weight in a distant band can pull a mark far out, and the centre too.", "Densities of states are of both spins, and are converged to about 5%, except beside narrow peaks and in dips. Those at the Fermi level are averaged over about 0.1 eV, so beside a steep edge they take in its tail.", "The empty d shell of Cs isn't projected on, though those of Ca, Sr and Ba are. So the other atoms' figures take in part of that weight, and can read up to about a fifth higher than they would beside one of those three.", "The rest of the states lies in shells that aren't named, such as most elements' outer s, or in no orbital, as between the atoms. Most metals' empty p shells aren't projected on, so their neighbours' counts and shares take in part of that weight.", "These states are calculated without spin–orbit coupling, which would split Br 4p and Cs 5p."], "caution": "The crystal's structure or ground state is in some doubt; see the notes after the results.", "structure": {"cell": {"a": 5.261, "c": 28.997}, "sites": [["Cs", "2a", 0, 0, 0], ["Cs", "4e", 0, 0, 0.1801], ["Ag", "4e", 0, 0, 0.3976], ["Br", "4e", 0, 0, 0.3031], ["Br", "8g", 0, 0.5, 0.0853]], "relaxed_in": "r²SCAN+rVV10", "starting_structure": "a calculated one from the Alexandria database"}, "values": {"filled_shells": {"Cs 5p": {"electrons_per_atom": 6.0, "centre_eV": -7.05, "lower_mark_eV": -7.4, "upper_mark_eV": -6.8}, "Ag 4d": {"electrons_per_atom": 9.7, "centre_eV": -3.07, "lower_mark_eV": -4.3, "upper_mark_eV": -1.2}, "Br 4p": {"electrons_per_atom": 5.6, "centre_eV": -1.74, "lower_mark_eV": -4.0, "upper_mark_eV": -0.6}}, "states_at_the_fermi_level_per_eV_per_atom": 0.14, "mean_states_per_eV_per_atom_in_ranges_from_the_fermi_level": {"−1.5 to 0 eV": 1.19, "−0.3 to 0 eV": 0.2, "0 to 0.3 eV": 0.13, "0 to 1.5 eV": 0.061}, "shares_at_the_fermi_level_percent": {"Br 4p": 65, "Ag 4d": 32, "the rest": 3}, "states_at_the_fermi_level_per_eV_per_atom_of_its_element": {"Ag 4d": 0.24, "Br 4p": 0.16}}, "ground_state": {"method": "r²SCAN+rVV10", "program": "our DFT code", "energy_above_hull_meV_per_atom": 16, "magnetic_order": "none"}, "notes_on_the_results": {"notes": ["Within 1.5 eV of the Fermi level the density of states, per eV and atom and averaged over about 0.1 eV, is highest (2.41) at −1.00 eV. It stays above half of that from −1.18 to −0.53 eV. Within 1.5 eV of the Fermi level it is lowest (0.000) at the upper end of that range.", "The remaining notes are on the crystal's structure and ground state.", "By the formula's charges, there are holes on its Ag or its anions, which r²SCAN+rVV10 may spread too far. So the real crystal may have moments or a gap, as most other salts with such holes do in our calculations."]}, "run_times": {"this_property": ["Our DFT code, r²SCAN+rVV10 single point with density of states (11 atoms, 7×7×7 k-mesh, 13×13×13 k-mesh for the density of states): 64 s on 16 vCPUs (Intel Xeon)."]}}